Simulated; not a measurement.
{"formula": "CaMg2NpO6", "space_group": "R3", "property": "magnetic ground state among collinear orders", "method": {"name": "r²SCAN", "program": "dft", "known_error": "On compounds of Ce, Yb and the actinides in our tests, it told rightly whether a magnet has a net moment or is an antiferromagnet in 29 of 41, and gave moments to 30 of 43 that have no magnetic order."}, "notes": ["The moments are spins alone, and a site's is that within a sphere whose radius is about 0.4 of its atom's shortest bond.", "A label such as O1 counts that element's sites, in the structure's order.", "The values with spin–orbit coupling rest on a further run, with no atom moved and the spins started along c. All the others leave it out. A small change in an actinide's spin doesn't show that the coupling matters little.", "A partly filled 5f shell has several states in r²SCAN, and a calculation can end in one that is up to 0.1 eV per atom above the lowest, with another gap and another ranking of the magnetic orders.", "The moments on neptunium are the spins alone, without the orbital moment, which opposes the spin and is usually as large or larger. The real moments on neptunium, and their order, may be quite different, or they may vanish.", "r²SCAN puts the filled 5f levels of neptunium too high and the empty ones too low, so the real gap may be much wider than r²SCAN's, as it was by 1.5 to 2 eV in our tests of three dioxides.", "With spin–orbit coupling a gap in r²SCAN is usually too narrow, so it needn't be nearer the real one than the gap without."], "caution": "Some of these results are doubtful; see the notes after them.", "values": {"magnetic_order": "ferromagnetic", "kind_of_order_is_decided_in_this_method": true, "net_moment_μB_per_formula_unit": 1.0, "magnetisation_T": 0.094, "site_moments_μB": {"Np": 1.03, "O1": -0.04, "O2": -0.05}, "with_spin_orbit": {"sizes_of_spin_moments_μB": {"Np": 0.96}, "net_spin_moment_μB_per_formula_unit": 0.95}, "without_it_on_the_same_k_points": {"sizes_of_spin_moments_μB": {"Np": 1.03}, "net_spin_moment_μB_per_formula_unit": 1.0}, "list_of_orders": [{"order": "parallel spins", "energy_meV_per_magnetic_atom": 0}, {"order": "spins opposed in none of the Np–Np pairs at 5.43 Å and all at 5.78 Å", "energy_meV_per_magnetic_atom": 0.6}, {"order": "spins opposed in 2/3 of the Np–Np pairs at 5.43 Å and 1/3 at 5.78 Å", "energy_meV_per_magnetic_atom": 0.8}, {"order": "spins opposed in 2/3 of the Np–Np pairs at 5.43 Å and 2/3 at 5.78 Å", "energy_meV_per_magnetic_atom": 1.0}]}, "structure": {"cell": {"a": 5.427, "c": 14.563}, "sites": [["Ca", "3a", 0, 0, 0], ["Mg", "3a", 0, 0, 0.2094], ["Mg", "3a", 0, 0, 0.722], ["Np", "3a", 0, 0, 0.5149], ["O", "9b", -0.0022, 0.3173, 0.1155], ["O", "9b", 0.0679, 0.7054, 0.2739]], "relaxed_in": "r²SCAN", "starting_structure": "a calculated one from the Alexandria database"}, "ground_state": {"method": "r²SCAN", "program": "dft", "energy_above_hull_meV_per_atom": 61}, "notes_on_the_results": {"notes": ["By their coarse meshes of k-points, the list's energies can be several meV off.", "This is the lowest state found from five collinear starts. The list's distances and energies, per Np, are from rougher runs with fewer k-points, on the structure relaxed from parallel spins. With the full k-points, and relaxed only where that promised a gain, the best other state lies 0.5 meV per Np higher. The list leaves out the state without moments, which lies at +650."]}}